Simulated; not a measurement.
{"formula": "Ca2ZnAs2", "space_group": "Cmc2_1", "property": "infrared spectrum", "method": {"name": "r²SCAN, from the harmonic vibrations at Γ and the Born charges", "program": "our DFT code", "known_error": "In our tests of r²SCAN on 200 measured infrared and Raman lines of 41 crystals, half of the frequencies were within 1.6% and nine in ten within 7%, soft ones worst, but no intensity was compared with a measurement."}, "notes": ["By symmetry, the optical modes are 5A2, seen in Raman spectra alone; and 9A1 + 4B1 + 9B2, seen in both Raman and infrared spectra.", "Only a few kinds of bond are examined in naming a mode's motion, so it may also stretch others.", "The lines are at their harmonic, transverse frequencies. Stability away from Γ wasn't calculated. Intensities are areas, averaged over directions and for a mole of the formula as it's written. A relative one has the largest as 100, and is null where symmetry forbids the line. Brackets give the direction of the field that is absorbed. Only the main shares of the kinetic energy are given.", "The remaining notes are on the crystal's structure and ground state.", "The gap in r²SCAN is typically 20 to 30% too narrow, by our tests."], "caution": "The crystal's structure or ground state is in some doubt; see the notes after the results.", "values": {"infrared_active_lines": 22, "strongest_line_cm-1": 204, "its_intensity_km_per_mol": 567, "total_intensity_km_per_mol": 1656, "highest_polar_longitudinal_frequency_cm-1": 263, "lines": [{"frequency_cm-1": 85, "symmetry": "A1 (∥ c)", "relative_intensity": 3, "raman_active": true, "kinetic_energy": "Zn 53%, As 38%"}, {"frequency_cm-1": 90, "symmetry": "B2 (∥ b)", "relative_intensity": 2, "raman_active": true, "kinetic_energy": "Zn 54%, As 36%"}, {"frequency_cm-1": 92, "symmetry": "A2", "relative_intensity": null, "raman_active": true, "kinetic_energy": "As 49%, Zn 35%, Ca 16%"}, {"frequency_cm-1": 99, "symmetry": "A1 (∥ c)", "relative_intensity": 0, "raman_active": true, "kinetic_energy": "As 48%, Zn 32%, Ca 19%"}, {"frequency_cm-1": 116, "symmetry": "A1 (∥ c)", "relative_intensity": 0, "raman_active": true, "kinetic_energy": "Ca 46%, Zn 28%, As 27%"}, {"frequency_cm-1": 118, "symmetry": "B2 (∥ b)", "relative_intensity": 0, "raman_active": true, "kinetic_energy": "As 45%, Zn 34%, Ca 20%"}, {"frequency_cm-1": 120, "symmetry": "B1 (∥ a)", "relative_intensity": 0, "raman_active": true, "kinetic_energy": "As 65%, Ca 28%"}, {"frequency_cm-1": 127, "symmetry": "A2", "relative_intensity": null, "raman_active": true, "kinetic_energy": "As 46%, Ca 38%, Zn 16%"}, {"frequency_cm-1": 130, "symmetry": "A1 (∥ c)", "relative_intensity": 7, "raman_active": true, "kinetic_energy": "Ca 57%, As 33%"}, {"frequency_cm-1": 137, "symmetry": "B2 (∥ b)", "relative_intensity": 0, "raman_active": true, "kinetic_energy": "Ca 39%, As 32%, Zn 28%"}, {"frequency_cm-1": 140, "symmetry": "B1 (∥ a)", "relative_intensity": 0, "raman_active": true, "kinetic_energy": "Ca 65%, Zn 31%"}, {"frequency_cm-1": 157, "symmetry": "A1 (∥ c)", "relative_intensity": 0, "raman_active": true, "kinetic_energy": "As 81%"}, {"frequency_cm-1": 160, "symmetry": "A2", "relative_intensity": null, "raman_active": true, "kinetic_energy": "As 54%, Ca 38%"}, {"frequency_cm-1": 162, "symmetry": "B2 (∥ b)", "relative_intensity": 34, "raman_active": true, "kinetic_energy": "As 55%, Ca 45%"}, {"frequency_cm-1": 176, "symmetry": "A1 (∥ c)", "relative_intensity": 46, "raman_active": true, "kinetic_energy": "As 43%, Ca 37%, Zn 20%"}, {"frequency_cm-1": 177, "symmetry": "B2 (∥ b)", "relative_intensity": 9, "raman_active": true, "kinetic_energy": "As 90%", "motion": "stretches Zn–As"}, {"frequency_cm-1": 177, "symmetry": "A2", "relative_intensity": null, "raman_active": true, "kinetic_energy": "Ca 93%"}, {"frequency_cm-1": 182, "symmetry": "B2 (∥ b)", "relative_intensity": 36, "raman_active": true, "kinetic_energy": "As 60%, Zn 34%", "motion": "stretches Zn–As"}, {"frequency_cm-1": 192, "symmetry": "A1 (∥ c)", "relative_intensity": 4, "raman_active": true, "kinetic_energy": "Ca 76%, As 23%"}, {"frequency_cm-1": 200, "symmetry": "A1 (∥ c)", "relative_intensity": 24, "raman_active": true, "kinetic_energy": "Ca 72%, As 28%"}, {"frequency_cm-1": 200, "symmetry": "B2 (∥ b)", "relative_intensity": 19, "raman_active": true, "kinetic_energy": "Ca 68%, As 17%"}, {"frequency_cm-1": 204, "symmetry": "B1 (∥ a)", "relative_intensity": 100, "raman_active": true, "kinetic_energy": "As 49%, Ca 36%", "motion": "stretches Zn–As"}, {"frequency_cm-1": 211, "symmetry": "A2", "relative_intensity": null, "raman_active": true, "kinetic_energy": "As 44%, Zn 41%", "motion": "stretches Zn–As"}, {"frequency_cm-1": 216, "symmetry": "B1 (∥ a)", "relative_intensity": 0, "raman_active": true, "kinetic_energy": "Ca 44%, As 30%, Zn 26%", "motion": "stretches Zn–As"}, {"frequency_cm-1": 225, "symmetry": "B2 (∥ b)", "relative_intensity": 0, "raman_active": true, "kinetic_energy": "Ca 90%"}, {"frequency_cm-1": 227, "symmetry": "A1 (∥ c)", "relative_intensity": 4, "raman_active": true, "kinetic_energy": "Ca 50%, As 28%, Zn 22%"}, {"frequency_cm-1": 260, "symmetry": "B2 (∥ b)", "relative_intensity": 2, "raman_active": true, "kinetic_energy": "Ca 92%"}]}, "structure": {"cell": {"a": 4.188, "b": 15.888, "c": 7.13}, "sites": [["Ca", "4a", 0, 0.0303, 0], ["Ca", "4a", 0, 0.2037, 0.3334], ["Zn", "4a", 0, 0.4063, 0.1542], ["As", "4a", 0, 0.1706, 0.7426], ["As", "4a", 0, 0.4361, 0.7914]], "relaxed_in": "r²SCAN", "starting_structure": "a calculated one, made by putting other elements into a structure from the Materials Project or the Crystallography Open Database and relaxing it with the learned potential PET-OMat"}, "ground_state": {"method": "r²SCAN", "program": "our DFT code", "energy_above_hull_meV_per_atom": 0, "magnetic_order": "none"}, "notes_on_the_results": {"notes": ["The Born charges, as means over directions and each element's atoms, are 2.22 for Ca, 1.68 for Zn and −3.07 for As. A line's dipole needn't follow from the mean Born charges, since their principal values run from 1.34 to 3.41 for Ca.", "The remaining notes are on the crystal's structure and ground state.", "Only estimates put some other structures of this formula higher, so one may still be lower. They rest partly on a stored DFT result in ABINIT's r²SCAN, shifted by a fit to the scale of our DFT code's r²SCAN, and partly on a structure that a learned potential relaxed, and DFT didn't."]}, "run_times": {"this_property": ["Our DFT code, r²SCAN DFPT Γ-point phonons, permittivity and Born charges with their ground state (10 atoms, 135 k-points, 450-point k-mesh for the density and further k-points of its own for the field's response): 2.3 min on 16 vCPUs (AMD EPYC)."]}}